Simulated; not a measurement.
{"formula": "Cr2CoNi", "space_group": "Pmmm", "property": "magnetic moments under pressure", "method": {"name": "r²SCAN, from cells of slightly less and more volume with the shape and atoms relaxed, at 0 K", "program": "dft", "known_error": "In our tests of r²SCAN on three strongly magnetic metals, the net moment's fall with pressure was within 12% of the measured one in two of them, but three times too small in YFe₂, and in 29 crystals whose d ln m/d ln V was 1 or more, another meta-GGA found no magnetic order in half, and typically differed by a factor of two in the rest."}, "notes": ["r²SCAN can give V, Cr or Mn moments that are too large, or that the real metal lacks, and may then make it far too soft. In one test, on ten metals in which a third or more of the atoms were of those elements and had at least 1 μB, three bulk moduli were 24 to 43% below the measured ones, and the rest within 18%.", "The remaining notes are on the crystal's structure and ground state.", "r²SCAN puts the magnetic metals Cr, Fe and Co too low in energy beside many of their compounds, so one that has been made can seem unstable, most of all where that element is among its competing phases.", "r²SCAN can give a metal moments that are too large, or that the real one lacks, and can choose the wrong order.", "r²SCAN's large moments on Cr made several metals' volumes over 5% too large in our tests."], "caution": "The crystal's structure or ground state is in some doubt; see the notes after the results.", "structure": {"cell": {"a": 3.582, "b": 3.584, "c": 3.658}, "sites": [["Cr", "1a", 0, 0, 0], ["Cr", "1g", 0, 0.5, 0.5], ["Co", "1d", 0.5, 0, 0.5], ["Ni", "1f", 0.5, 0.5, 0]], "relaxed_in": "r²SCAN", "starting_structure": "a calculated one from the Alexandria database"}, "values": {"log_moment_slope_with_log_volume": 2.09, "hydrostatic_bulk_modulus_GPa": 116}, "ground_state": {"method": "r²SCAN", "program": "dft", "energy_above_hull_meV_per_atom": 135, "magnetic_order": "ferrimagnetic", "kind_of_order_is_decided_in_this_method": false}, "notes_on_the_results": {"notes": ["With 2% less and more volume (steps of 0.02 in ln V), and the shape and atoms relaxed, in the same magnetic order, the pressure changes by +2.37 and −2.27 GPa, which is a bulk modulus of 116 GPa. Each 1% of volume changes a by 0.05%, b by 0.37% and c by 0.58%.", "The integral of the spin density's size, which is 1.81 μB per atom, changes by −4.41% when squeezed and by +3.96% when stretched, so d ln m/d ln V is 2.09. The net moment changes by −0.129 and +0.108 μB per formula unit.", "The remaining notes are on the crystal's structure and ground state.", "The crystal's relaxation moved far from the starting structure.", "The crystal's structure is within 0.1 Å of space group P4/mmm.", "The crystal's relaxation began in space group Pmm2 with 4 atoms in the primitive cell, and ended within 0.03 Å of the higher symmetry of space group Pmmm.", "The magnetic order is undecided, since the lowest states are too close to rank with confidence."]}, "run_times": {"this_property": ["r²SCAN relaxation in a fixed cell, 8 runs (4 atoms, 4,394 k-points, spin-polarised, 1 step): 24 to 39 s each on 16 vCPUs, summing to 4.2 min."]}}